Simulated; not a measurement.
{"formula": "LiAgRhCl6", "space_group": "P-31c", "property": "orbital make-up of the electronic states", "method": {"name": "r²SCAN, with Löwdin's projections of the states", "program": "our DFT code", "known_error": "In our tests on 61 crystals, our DFT code and VASP agreed within 0.05 eV on a centre and 1 point on a share nine times in ten, but another choice of orbitals often changes a share by 10 to 60% of itself, and typically moves a centre by 0.1 eV, or by 0.3 for an early metal's d and 0.7 for a metal's p."}, "notes": ["Our DFT code projects the states on free atoms' orbitals, made orthogonal by Löwdin's method, and our own script averages over energy, so counts and shares are approximate.", "A shell's centre is the mean energy of the middle 80% of its filled states, over all its element's atoms, and its marks are the means around their 10% and 90% points. Its count includes its share of the bonds, so a formally empty shell has one too.", "Energies are from the Fermi level, and states are counted down to −12 eV, or −17 for Cl 3p. A shell may have gaps between its marks, so its centre is a mean and needn't be a level. Weight in a distant band can pull a mark far out, and the centre too.", "Densities of states are of both spins, and are converged to about 5%, except beside narrow peaks and in dips. Those at the Fermi level are averaged over about 0.1 eV, so beside a steep edge they take in its tail.", "The rest of the states lies in shells that aren't named, such as most elements' outer s, or in no orbital, as between the atoms. Most metals' empty p shells aren't projected on, so their neighbours' counts and shares take in part of that weight.", "The remaining notes are on the crystal's structure and ground state.", "Without a U, r²SCAN can turn an insulating oxide or halide with moments into a metal.", "r²SCAN can give a metal moments that are too large, or that the real one lacks, and can choose the wrong order."], "caution": "The crystal's structure or ground state is in some doubt; see the notes after the results.", "values": {"filled_shells": {"Ag 4d": {"electrons_per_atom": 9.7, "centre_eV": -2.43, "lower_mark_eV": -4.0, "upper_mark_eV": -0.8}, "Rh 4d": {"electrons_per_atom": 7.5, "centre_eV": -2.66, "lower_mark_eV": -4.9, "upper_mark_eV": -0.3}, "Cl 3p": {"electrons_per_atom": 5.4, "centre_eV": -2.52, "lower_mark_eV": -4.7, "upper_mark_eV": -0.6}}, "states_at_the_fermi_level_per_eV_per_atom": 0.45, "mean_states_per_eV_per_atom_in_ranges_from_the_fermi_level": {"−1.5 to 0 eV": 1.07, "−0.3 to 0 eV": 0.99, "0 to 0.3 eV": 0.37, "0 to 1.5 eV": 0.074}, "shares_at_the_fermi_level_percent": {"Cl 3p": 51, "Rh 4d": 34, "Ag 4d": 14, "the rest": 1}, "states_at_the_fermi_level_per_eV_per_atom_of_its_element": {"Ag 4d": 0.55, "Rh 4d": 1.37, "Cl 3p": 0.35}}, "structure": {"cell": {"a": 6.198, "c": 11.417}, "sites": [["Li", "2c", "1/3", "2/3", 0.25], ["Ag", "2b", 0, 0, 0], ["Rh", "2d", "2/3", "1/3", 0.25], ["Cl", "12i", 0.0196, 0.3666, 0.6313]], "relaxed_in": "r²SCAN", "starting_structure": "a calculated one from the Alexandria database"}, "ground_state": {"method": "r²SCAN", "program": "our DFT code", "energy_above_hull_meV_per_atom": 36, "magnetic_order": "ferromagnetic"}, "notes_on_the_results": {"notes": ["Within 1.5 eV of the Fermi level the density of states, per eV and atom and averaged over about 0.1 eV, is highest (1.40) at −1.40 eV. Within 1.5 eV of the Fermi level it is lowest (0.000) at +1.05 eV.", "The remaining notes are on the crystal's structure and ground state.", "The Ag and Rh ions lie on a symmetry axis and, by a rough count from the net moment, may have their d level partly filled. Uniform strains that split it led to no clearly lower state, but no run started from a Jahn–Teller distortion that alternates from ion to ion. So r²SCAN could have missed a gap that needs such a distortion, or an order of the orbitals or charges.", "The ground state leaves out spin–orbit coupling, which is strong on Rh, and can change or remove the moments, and with them the order and any gap."]}, "run_times": {"this_property": ["Our DFT code, r²SCAN single point with density of states (18 atoms, 147 k-points, 864-point k-mesh for the density of states, spin-polarised): 83 s on 16 vCPUs (Intel Xeon)."]}}